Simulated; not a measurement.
{"formula": "Y5Al2Sb2", "space_group": "Cmce", "property": "relaxed structure and formation energy", "method": {"name": "r²SCAN+rVV10", "program": "dft", "known_error": "On compounds with a large volume per atom in our tests, it missed measured formation enthalpies by 0.06 eV per atom and volumes by 1.7% on average. Its competing phases and elements may have used any of our builds. Put on one zero, their energies agreed within 0.13 meV per atom in nine of ten, but about one magnetic run in fifty ended in another state."}, "notes": ["A learned potential took the relaxation's first steps, and DFT finished it. No distortion of lower symmetry was looked for, except any that an order of spins or orbitals brings, so the crystal may be unstable against one.", "The values with spin–orbit coupling rest on a further run, with no atom moved and the spins started along c. All the others leave it out.", "The hull is built from a list of measured and predicted phases of these elements, in the same method. Most of those were relaxed by a learned potential and then loosely by DFT, which in a few left the potential's cell as it was.", "In our tests the cohesive energies of 22 transition metals missed by 0.4 eV per atom on average, and a compound carries its elements' errors in proportion.", "The states at the Fermi level are averaged over about 0.1 eV.", "A label such as Y1 counts that element's sites, in the structure's order.", "The formation energy is relative to hcp Y (ferromagnetic in r²SCAN+rVV10, unlike the real metal; the moments lower that metal by about 40 meV per Y atom), fcc Al and rhombohedral Sb.", "Our list of phases has no other structure of this formula, so none was compared."], "caution": "Some of these results are doubtful; see the notes after them.", "structure": {"cell": {"a": 15.434, "b": 7.979, "c": 7.976}, "sites": [["Y", "4a", 0, 0, 0], ["Y", "16g", 0.1331, 0.1707, 0.3314], ["Al", "8f", 0, 0.121, 0.6204], ["Sb", "8d", 0.2045, 0, 0]], "relaxed_in": "r²SCAN+rVV10", "before_relaxation": {"source": "a calculated one from the Alexandria database", "space_group": "Cmce", "cell": {"a": 15.516, "b": 8, "c": 7.989}, "sites": [["Y", "4a", 0, 0, 0], ["Y", "16g", 0.1335, 0.1717, 0.3305], ["Al", "8f", 0, 0.1212, 0.6205], ["Sb", "8d", 0.205, 0, 0]]}}, "values": {"formation_energy_eV_per_atom": -0.882, "energy_above_hull_meV_per_atom": 0, "cohesive_energy_eV_per_atom": 4.75, "band_gap_eV": 0.0, "states_at_fermi_level_per_eV_per_atom": 0.41, "unenhanced_sommerfeld_coefficient_mJ_per_K2_per_mol_of_atoms": 0.98, "density_g_per_cm3": 5.02, "volume_Å3_per_atom": 27.28, "magnetic_order": "ferromagnetic", "kind_of_order_is_decided_in_this_method": false, "net_moment_μB_per_formula_unit": 0.88, "formation_energy_with_spin_orbit_eV_per_atom": -0.882, "band_gap_with_spin_orbit_eV": 0.0, "states_at_fermi_level_with_spin_orbit_per_eV_per_atom": 0.39, "dimensions_of_bonding": 3, "is_polar": false, "nearest_neighbours_Å": {"Al–Al": 2.72, "Y–Al": 3.11, "Y–Sb": 3.15}, "neighbours": {"Y1": "2 Sb at 3.16 Å, 4 Al (2 at 3.17 and 2 at 3.18 Å) and 8 Y (4 at 3.60 and 4 at 3.61 Å)", "Y2": "3 Al (1 at 3.11 and 2 at 3.13 Å), 3 Sb (2 at 3.15 and 1 at 3.17 Å) and 4 Y (1 at 3.60, 1 at 3.61 and 2 at 3.83 Å)", "Al": "1 Al at 2.72 Å and 8 Y at 3.11 to 3.18 Å", "Sb": "7 Y (4 at 3.15, 1 at 3.16 and 2 at 3.17 Å)"}, "lowest_mixture_of_other_formulas": [{"formula": "Y5Sb3", "space_group": "P6_3/mcm", "share_of_atoms": 0.423, "formation_energy_eV_per_atom": -1.117, "structure_is_from": "the Materials Project"}, {"formula": "Y10Al3Sb3", "space_group": "P-62m", "share_of_atoms": 0.339, "formation_energy_eV_per_atom": -0.762, "structure_is_by_analogy": true}, {"formula": "YAl2", "space_group": "Fd-3m", "share_of_atoms": 0.238, "formation_energy_eV_per_atom": -0.588, "structure_is_from": "the Materials Project"}], "energy_above_that_mixture_meV_per_atom": -11}, "notes_on_the_results": {"notes": ["The relaxed crystal is itself among the listed phases, one from Alexandria.", "The magnetic order is undecided, since the lowest states are too close to rank with confidence. DFT often gives a metal weak moments that the real one lacks, so this one's may not be real."]}, "run_times": {"relaxation_and_ground_state": ["The learned potential PET-MAD, first guess at the structure, which DFT may not use (18 atoms): 9 s on 4 vCPUs (AMD EPYC).", "r²SCAN+rVV10 single point (18 atoms, 16 k-points, spin-polarised): 27 s on 4 vCPUs (AMD EPYC).", "r²SCAN+rVV10 single point, 11 runs (18 atoms): from 7 s (90 k-points, light settings) to 45 s (90 k-points, spin-polarised, light settings) on 16 vCPUs, summing to 4.0 min.", "r²SCAN+rVV10 relaxation, 2 runs (18 atoms, 90 k-points): 15 s (4 steps) and 1.9 min (spin-polarised, 5 steps) on 16 vCPUs.", "r²SCAN+rVV10 single point with band energies, 3 runs (18 atoms, 200 k-points, spin-polarised): from 31 s (bands at 32 k-points) to 48 s (bands at 30 k-points) on 16 vCPUs (AMD EPYC), summing to 2.1 min.", "r²SCAN+rVV10 single point with density of states (18 atoms, 36 k-points, 288-point k-mesh for the density of states, spin-polarised): 27 s on 16 vCPUs (AMD EPYC).", "r²SCAN+rVV10+SOC single point with density of states (18 atoms, 36 k-points, 288-point k-mesh for the density of states): 98 s on 16 vCPUs (AMD EPYC).", "Together these used 2.8 vCPU-hours."]}}